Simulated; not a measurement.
{"what": "The passage of one Ru atom through monolayer 1H-WSe₂ with O in place of one Se of the upper face.", "series": ["Metals through monolayer 1H-WSe₂ with O in place of one Se of the upper face (the metal changes)", "Ru through openings in monolayer 1H-WSe₂ (the opening changes)", "Ru through sheets with O in place of one chalcogen of the upper face (the sheet changes)"], "method": "Plane-wave PAW DFT in our DFT code, with a smooth cutoff about 540 eV, Gaussian smearing of 0.01 eV, a dipole correction and a search for lower electronic states at each minimum and top. Structures, and every value that names no other method, are from r²SCAN+rVV10 on Γ alone, at its own lattice constant. The values of HSE06+rVV10, rev-vdW-DF2, RPBE are single points at those structures, and not their own minima or saddles. HSE06's rVV10 has our DFT code's own fitted damping. RPBE has no dispersion. Each value under energies includes the change that r²SCAN+rVV10 gave on a Γ-centred 3×3 k-mesh. The periodic cell is neutral, with one guest, and the sheet free-standing, with no substrate, metal film or field. Energies are static, with no zero-point or thermal terms, and with collinear spin and no spin–orbit coupling.", "search": "The learned potential PET-MAD-S 1.6 proposed the structures: it dropped the atom on up to ten spots of each face (or of one, where they're alike) and put it at 16 random places in the sheet, all within 2.5 Å of the defect's middle, and relaxed 14 ways through, of which 3 had their minima relaxed in DFT. The minima and tops given here were then relaxed in r²SCAN+rVV10, with every atom free and the cell fixed, the tops by a climbing elastic band. The atom was also dropped into the widest channel in r²SCAN+rVV10 itself. The path is the lowest over all those hops, which may be joined through copies by symmetry. Hops that looked far lower than the highest weren't climbed. No path was tried on which the atom stays behind in place of one of the sheet's, so a lower route may exist.", "lab_check": "The barriers are unchecked, as we found no measured one for a metal's passage through a known opening. Against related measurements, mostly on supported sheets or bulk crystals, r²SCAN+rVV10 missed two of our marks. Taking a top under the free atom's energy plus 0.3 eV as passable, it gave 4 of 5 reported outcomes (3 of them inferred with DFT's help), but not the only one that was blocked, Au at bilayer silica. For K on graphene it gave a binding 46% (0.46 eV) stronger, and a height just over 7% lower, than those on graphite, against marks of 25% and 7%. It met our marks on 6 bond lengths in graphene's holes (1.2% off on average; 4 are EXAFS fits of N-doped carbon powders) and on adatoms' sites and magnetism (5 of 6 right, but not Co's site).", "known_errors": "The search can miss a lower path or minimum. A second one, with other random starts and twice the effort, moved 5 of 58 random cases' barriers by over 0.1 eV: one down by 0.4 eV (53%), and four up by 8 to 14%. Another learned potential led DFT to a barrier over 0.1 eV lower in 2 of 27 (by 4 to 5%), and to such a deeper minimum in 1 of 28 (by 7% of its binding). Cells about twice as large moved 10 barriers by 0.05 eV on average (1.5% of their mean, but 45% of the smallest), and their binding energies by up to 7%, though the cases that depend most on the k-mesh weren't among them. In 4 cases VASP, on the same structures, differed by up to 0.02 eV in the barrier (at most 8%) and up to 0.13 eV in the binding energy (29% of that one).", "definitions": "A minimum counts if the guest has pulled none of the sheet's atoms from its place and lies within 3.3 Å of the defect's axis, or else only where no other was found. A landing is the lowest such one that an atom dropped from that side relaxed into, which can lie within the sheet, or at which the proposed paths stopped at over 2.2 Å from the middle on that side, if the way from there has the same top. A barrier is the path's top over that landing, so it leaves out the energy to get away again afterwards. The binding energy is the free atom's and the empty sheet's, less that of the deepest minimum that counts, which needn't lie on the path. A height is over the sheet's middle plane, as that lies about the atom. The solid metal is hcp Ru.", "empty_sheet": {"cell": "W27Se53O1", "unstrained_lattice_constant_A": 3.299, "faces_are_alike": false, "widest_straight_channel_radius_to_the_nuclei_A": 1.84, "cell_moment_muB": {"r²SCAN+rVV10": 0.0, "HSE06+rVV10": 0.0, "rev-vdW-DF2": 0.0, "RPBE": 0.0}, "highest_filled_and_lowest_empty_level_from_the_upper_vacuum_eV": {"r²SCAN+rVV10": [-5.39, -3.72], "HSE06+rVV10": [-5.61, -3.57]}, "about": "This is the lowest form that was found from starts near the plain cut. One whose atoms have hopped to other sites could be lower.", "largest_move_as_the_opening_relaxed_A": 0.24}, "free_atom_moment_muB": {"r²SCAN+rVV10": 4.0, "HSE06+rVV10": 4.0, "rev-vdW-DF2": 4.0, "RPBE": 4.0}, "outcome": "A trap lies on the path, out of which the atom has to climb about 2.0 eV in r²SCAN+rVV10, more than the barrier from above. In r²SCAN+rVV10 the cell's moment is 2 μB at the upper landing and 0 at the top, so the barrier assumes that the spin changes freely on the way.", "energies": {"barrier_from_above_eV": {"r²SCAN+rVV10": 1.38, "HSE06+rVV10": 1.4, "rev-vdW-DF2": 1.08, "RPBE": 1.5}, "barrier_from_below_eV": {"r²SCAN+rVV10": 1.52, "HSE06+rVV10": 1.51, "rev-vdW-DF2": 1.28, "RPBE": 1.8}, "binding_energy_eV": {"r²SCAN+rVV10": 2.58, "HSE06+rVV10": 2.18, "rev-vdW-DF2": 3.1, "RPBE": 1.8}, "top_over_the_free_atom_eV": {"r²SCAN+rVV10": -0.68, "HSE06+rVV10": -0.43, "rev-vdW-DF2": -1.26, "RPBE": 0.15}, "top_over_the_deepest_minimum_eV": {"r²SCAN+rVV10": 1.91, "HSE06+rVV10": 1.75, "rev-vdW-DF2": 1.85, "RPBE": 1.96}, "deepest_minimum_over_the_solid_metal_eV": {"r²SCAN+rVV10": 4.09}, "top_over_the_solid_metal_eV": {"r²SCAN+rVV10": 6.0}, "deepest_minimum_over_an_adatom_on_the_perfect_sheet_eV": {"r²SCAN+rVV10": -0.41, "HSE06+rVV10": -0.23, "rev-vdW-DF2": -0.6, "RPBE": -0.2}, "top_over_an_adatom_on_the_perfect_sheet_eV": {"r²SCAN+rVV10": 1.5, "HSE06+rVV10": 1.51, "rev-vdW-DF2": 1.25, "RPBE": 1.76}}, "agreement": {"barrier_from_above": "The 4 functionals span 0.42 eV (30% of r²SCAN+rVV10's value), and agree on the sign.", "binding_energy": "The 4 functionals span 1.30 eV (50% of r²SCAN+rVV10's value), and agree on the sign.", "top_over_the_free_atom": "The 4 functionals span 1.41 eV (207% of r²SCAN+rVV10's value), and differ in sign."}, "landing_from_above": {"height_A": 2.6, "nearest_neighbours_A": {"O": [2.19], "Se": [2.4, 2.4], "W": [2.58]}, "guest_hirshfeld_moment_muB": 1.57, "guest_bader_charge_e": 0.31, "largest_move_of_a_sheet_atom_A": 0.21, "cell_moment_muB": {"r²SCAN+rVV10": 2.0, "HSE06+rVV10": 2.0, "rev-vdW-DF2": 2.0, "RPBE": 2.0}, "highest_filled_and_lowest_empty_level_from_the_upper_vacuum_eV": {"r²SCAN+rVV10": [-4.66, -3.74], "HSE06+rVV10": [-5.01, -3.47]}}, "landing_from_below": {"height_A": -2.79, "nearest_neighbours_A": {"Se": [2.35, 2.37, 2.37], "W": [2.75]}, "guest_hirshfeld_moment_muB": 1.44, "guest_bader_charge_e": 0.2, "largest_move_of_a_sheet_atom_A": 0.25, "cell_moment_muB": {"r²SCAN+rVV10": 2.0, "HSE06+rVV10": 2.0, "rev-vdW-DF2": 2.0, "RPBE": 2.0}, "highest_filled_and_lowest_empty_level_from_the_upper_vacuum_eV": {"r²SCAN+rVV10": [-5.04, -4.13], "HSE06+rVV10": [-5.28, -3.79]}}, "deepest_minimum": {"height_A": 1.27, "nearest_neighbours_A": {"O": [1.96], "W": [2.18, 2.69, 2.88], "Se": [2.4, 2.74]}, "guest_hirshfeld_moment_muB": 0.0, "guest_bader_charge_e": 0.15, "sheet_bonds_opened": ["O–W from 2.06 to 3.16 Å", "Se–W from 2.55 to 3.34 Å"], "largest_move_of_a_sheet_atom_A": 0.69, "cell_moment_muB": {"r²SCAN+rVV10": 0.0, "HSE06+rVV10": 0.0, "rev-vdW-DF2": 0.0, "RPBE": 0.0}, "highest_filled_and_lowest_empty_level_from_the_upper_vacuum_eV": {"r²SCAN+rVV10": [-5.17, -4.2], "HSE06+rVV10": [-5.43, -4.04]}}, "top_of_the_path": {"height_A": 0.41, "nearest_neighbours_A": {"W": [2.3, 2.54, 2.57], "Se": [2.41, 2.46, 2.48, 2.6, 2.85]}, "guest_hirshfeld_moment_muB": 0.0, "guest_bader_charge_e": 0.0, "sheet_bonds_opened": ["Se–W from 2.55 to 3.79 Å", "Se–W from 2.53 to 3.30 Å"], "largest_move_of_a_sheet_atom_A": 0.93, "cell_moment_muB": {"r²SCAN+rVV10": 0.0, "HSE06+rVV10": 0.0, "rev-vdW-DF2": 0.0, "RPBE": 0.0}, "highest_filled_and_lowest_empty_level_from_the_upper_vacuum_eV": {"r²SCAN+rVV10": [-4.82, -4.42], "HSE06+rVV10": [-5.12, -4.31]}, "energy_of_bending_the_sheet_alone_eV": 6.02}, "lower_minimum_with_an_atom_of_the_sheet_out_of_its_place": {"under_the_deepest_that_counts_eV": 0.09, "height_A": 1.53, "from_the_axis_A": 3.22, "nearest_neighbours_A": {"Se": [2.24, 2.48, 2.82], "W": [2.4, 2.5, 2.95]}, "sheet_bonds_opened": ["Se–W from 2.55 to 4.02 Å", "Se–W from 2.52 to 3.57 Å", "Se–W from 2.55 to 4.25 Å"]}, "path": {"about": "From above to below, in r²SCAN+rVV10, without the finer mesh. Energies count from the landing from above, and the images' include the smearing's entropy.", "steps": [{"minimum_eV": 0.0, "height_A": 2.6, "nearest_neighbours_A": {"O": [2.19], "Se": [2.4, 2.4], "W": [2.58]}}, {"hop": "climbed", "top_eV": 0.57, "images_height_A": [2.6, 2.24, 1.84, 1.51, 1.33], "images_eV": [0.0, 0.46, 0.57, 0.14, -0.17], "images_cell_moment_muB": [2.0, 2.0, 2.0, 0.0, 0.0]}, {"minimum_eV": -0.17, "height_A": 1.33, "nearest_neighbours_A": {"W": [2.19, 2.83, 2.83], "Se": [2.33, 2.33, 2.78]}}, {"hop": "climbed", "top_eV": 1.35, "images_height_A": [1.33, 1.22, 1.05, 0.59, 0.41, 0.02], "images_eV": [-0.17, -0.38, 0.09, 0.48, 1.35, -0.06], "images_cell_moment_muB": [0, 0, 0, 0, 0, 0], "its_dips_relaxed": [{"minimum_eV": -0.69, "height_A": 1.53, "nearest_neighbours_A": {"Se": [2.24, 2.48, 2.82], "W": [2.4, 2.5, 2.95]}}]}, {"minimum_eV": -0.06, "height_A": 0.02, "nearest_neighbours_A": {"W": [2.31, 2.69, 2.73, 3.25], "Se": [2.38, 2.38, 2.54, 2.57]}}, {"hop": "climbed", "top_eV": 1.14, "images_height_A": [0.02, -0.04, -0.27, -0.56, -0.79, -0.62], "images_eV": [-0.06, 0.24, 1.14, 0.84, 0.62, -0.28], "images_cell_moment_muB": [0, 0, 0, 0, 0, 0]}, {"minimum_eV": -0.28, "height_A": -0.62, "nearest_neighbours_A": {"W": [2.23, 2.98, 2.99], "Se": [2.44, 2.45, 2.46, 2.49]}}, {"hop": "not climbed, as it looked far lower than the highest"}, {"minimum_eV": -0.25, "height_A": -1.27, "nearest_neighbours_A": {"W": [2.18, 2.86, 2.86], "Se": [2.34, 2.34, 2.84]}}, {"hop": "climbed", "top_eV": 0.55, "images_height_A": [-1.27, -1.31, -1.48, -1.67, -1.54, -1.4], "images_eV": [-0.25, -0.01, 0.08, 0.34, 0.55, 0.09], "images_cell_moment_muB": [0, 0, 0, 0, 0, 0]}, {"minimum_eV": 0.09, "height_A": -1.4, "nearest_neighbours_A": {"W": [2.2, 2.79, 2.84], "Se": [2.33, 2.37, 2.7]}}, {"hop": "climbed", "top_eV": 0.6, "images_height_A": [-1.4, -1.74, -1.37, -1.76, -2.79], "images_eV": [0.09, 0.6, -0.01, 0.23, -0.14], "images_cell_moment_muB": [0.0, 0.0, 0.0, 0.0, 2.0], "its_dips_relaxed": [{"minimum_eV": -0.25, "height_A": -1.28, "nearest_neighbours_A": {"W": [2.18, 2.86, 2.86], "Se": [2.34, 2.34, 2.84]}}]}, {"minimum_eV": -0.14, "height_A": -2.79, "nearest_neighbours_A": {"Se": [2.35, 2.37, 2.37], "W": [2.75]}}], "crosses_this_far_from_the_axis_A": 2.9, "higher_paths_tops_eV": [1.82, 1.82]}, "structures": {"about": "Cartesian positions in Å, from r²SCAN+rVV10, of the guest and of 24 of the sheet's atoms about its way.", "cell": [[14.846, 8.572, 0.0], [-14.846, 8.572, 0.0], [0.0, 0.0, 17.0]], "empty": ["W 3.28 -1.89 -0.03", "W 1.55 0.89 -0.09", "Se 3.20 0.01 1.63", "Se 3.30 0.01 -1.69", "W -1.55 0.89 -0.09", "O 0.00 0.00 0.94", "Se 0.00 0.00 -1.90", "Se -1.61 2.77 1.63", "Se -1.66 2.85 -1.69", "Se 1.61 2.77 1.63", "Se 1.66 2.85 -1.69", "W -1.63 -4.74 0.01", "Se 0.00 -5.70 1.68", "Se 0.00 -5.72 -1.65", "W -3.28 -1.89 -0.03", "Se -1.59 -2.78 1.63", "Se -1.64 -2.86 -1.69", "W 1.63 -4.74 0.01", "W 0.00 -1.79 -0.09", "Se 1.59 -2.78 1.63", "Se 1.64 -2.86 -1.69", "Se -4.91 -2.84 1.67", "Se -3.20 0.01 1.63", "Se -3.30 0.01 -1.69"], "landing_from_above": ["Ru 0.00 -1.41 2.56", "W 3.29 -1.89 0.00", "W 1.58 0.93 -0.09", "Se 3.20 0.02 1.64", "Se 3.30 0.00 -1.69", "W -1.58 0.93 -0.09", "O 0.00 0.10 0.98", "Se 0.00 -0.02 -1.85", "Se -1.61 2.80 1.62", "Se -1.66 2.86 -1.71", "Se 1.61 2.80 1.62", "Se 1.66 2.86 -1.71", "W -1.61 -4.78 0.03", "Se 0.00 -5.73 1.71", "Se 0.00 -5.73 -1.65", "W -3.29 -1.89 0.00", "Se -1.74 -2.87 1.76", "Se -1.61 -2.85 -1.62", "W 1.61 -4.78 0.03", "W 0.00 -1.77 0.00", "Se 1.74 -2.87 1.76", "Se 1.61 -2.85 -1.62", "Se -4.95 -2.84 1.67", "Se -3.20 0.02 1.64", "Se -3.30 0.00 -1.69"], "landing_from_below": ["Ru 0.00 -1.96 -2.98", "W 3.30 -1.86 -0.05", "W 1.57 0.89 -0.12", "Se 3.19 0.01 1.62", "Se 3.31 0.03 -1.72", "W -1.57 0.89 -0.12", "O 0.00 -0.05 0.85", "Se 0.00 0.20 -2.05", "Se -1.60 2.75 1.63", "Se -1.68 2.87 -1.68", "Se 1.60 2.75 1.63", "Se 1.68 2.87 -1.68", "W -1.62 -4.77 -0.01", "Se 0.00 -5.69 1.68", "Se 0.00 -5.75 -1.68", "W -3.30 -1.86 -0.05", "Se -1.55 -2.75 1.53", "Se -1.79 -2.95 -1.81", "W 1.62 -4.77 -0.01", "W 0.00 -1.79 -0.24", "Se 1.55 -2.75 1.53", "Se 1.79 -2.95 -1.81", "Se -4.90 -2.83 1.67", "Se -3.19 0.01 1.62", "Se -3.31 0.03 -1.72"], "deepest_minimum": ["Ru -0.57 1.29 1.30", "W 3.34 -1.91 -0.02", "W 1.78 0.75 0.10", "Se 3.41 -0.09 1.75", "Se 3.34 0.00 -1.70", "W -1.94 0.86 -0.34", "O 0.52 -0.34 1.24", "Se 0.01 0.00 -1.72", "Se -1.77 3.25 1.98", "Se -1.65 2.97 -1.63", "Se 1.68 2.78 1.79", "Se 1.58 2.80 -1.46", "W -1.64 -4.73 -0.02", "Se 0.00 -5.68 1.65", "Se 0.00 -5.72 -1.67", "W -3.30 -1.88 -0.10", "Se -1.62 -2.77 1.60", "Se -1.59 -2.86 -1.71", "W 1.67 -4.77 -0.02", "W 0.09 -1.89 -0.04", "Se 1.69 -2.88 1.64", "Se 1.68 -2.87 -1.70", "Se -4.93 -2.84 1.60", "Se -3.32 0.01 1.56", "Se -3.54 -0.12 -1.98"], "top_of_the_path": ["Ru -0.11 -3.35 0.54", "W 3.43 -1.97 -0.03", "W 1.59 1.27 -0.14", "Se 3.18 0.07 1.54", "Se 3.28 0.04 -1.69", "W -1.52 0.99 -0.04", "O 0.12 0.41 1.06", "Se 0.06 0.12 -1.85", "Se -1.59 2.87 1.63", "Se -1.65 2.87 -1.70", "Se 1.64 2.98 1.65", "Se 1.67 3.06 -1.84", "W -2.04 -4.98 0.09", "Se -0.07 -5.68 1.69", "Se -0.08 -5.70 -1.57", "W -3.40 -1.94 0.13", "Se -2.04 -3.09 1.95", "Se -1.67 -2.99 -1.35", "W 1.86 -4.87 0.02", "W 0.72 -1.25 0.12", "Se 1.88 -2.80 1.89", "Se 1.74 -2.93 -1.59", "Se -5.08 -2.93 1.72", "Se -3.17 0.01 1.69", "Se -3.22 -0.08 -1.61"]}, "run_times": ["relaxation with r²SCAN+rVV10 in our DFT code (3 atoms): 8 s on 8 vCPUs (AMD EPYC).", "starting structures, relaxed by the learned potential PET-MAD-S 1.6 (81 atoms): 41 s on 4 vCPUs (AMD EPYC).", "r²SCAN+rVV10 relaxations in our DFT code, with searches for lower electronic states, 24 runs (81 to 82 atoms): 166 to 1,805 s each on 16 vCPUs (AMD EPYC).", "a search for resting places and paths, by the learned potential PET-MAD-S 1.6 (82 atoms): 1,502 s on 8 vCPUs (Intel Xeon).", "r²SCAN+rVV10 climbing elastic band in our DFT code, with a search for lower electronic states at its top, 10 runs (82 atoms): 961 to 4,987 s each on 16 vCPUs (AMD EPYC, Intel Xeon).", "single points in our DFT code, with searches for lower electronic states, by r²SCAN+rVV10, rev-vdW-DF2, RPBE, 6 runs (1 to 82 atoms): 51 to 1,356 s each on 16 vCPUs (AMD EPYC).", "HSE06+rVV10 single point in our DFT code, started from r²SCAN+rVV10's, with searches for lower electronic states, 6 runs (1 to 82 atoms): 14 to 68 s each on one H200.", "single points in our DFT code, with searches for lower electronic states, by r²SCAN+rVV10 (81 atoms): 365 s on 16 vCPUs (AMD EPYC).", "r²SCAN+rVV10 relaxation of the solid metal in our DFT code (2 atoms): 16 s on 8 vCPUs (AMD EPYC)."]}